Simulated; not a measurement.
{"formula": "Na3Cd3RuO8", "space_group": "R-3m", "property": "electric field gradients and quadrupole couplings", "method": {"name": "r²SCAN", "program": "dft", "known_error": "In our tests on 74 crystals, none a known magnet or with a U, 83 quadrupole couplings lay typically 10% from the measured ones, but small ones can be far off, and in four salts with nearly degenerate d orbitals Fe's Mössbauer splittings were mostly 1.6 to 3 times too large."}, "notes": ["The gradients are for atoms at rest. Vzz is the tensor's principal value of largest size. A coupling is the size of eQVzz/h, for the isotope's tabulated quadrupole moment Q (Stone, IAEA, INDC(NDS)-0833, 2021). A site's number counts its element's sites in the structure's order.", "The gradients are those of the magnetic state, whose order, uneven filling of the orbitals or slight distortion can give a site a gradient or an asymmetry that the structure's symmetry forbids. Where it makes a site's atoms differ, the largest is given. An NQR line leaves out the hyperfine field of that order, which would split it.", "The remaining notes are on the crystal's structure and ground state.", "Without a U, r²SCAN can turn an insulating oxide or halide with moments into a metal.", "r²SCAN can give a metal moments that are too large, or that the real one lacks, and can choose the wrong order."], "caution": "Some of these results are doubtful; see the notes after them.", "structure": {"cell": {"a": 6.61, "c": 15.984}, "sites": [["Na", "9d", 0.5, 0, 0.5], ["Cd", "9e", 0.5, 0, 0], ["Ru", "3a", 0, 0, 0], ["O", "6c", 0, 0, 0.2656], ["O", "18h", 0.1367, 0.8633, 0.0681]], "relaxed_in": "r²SCAN", "starting_structure": "a calculated one from the Alexandria database"}, "values": {"sites": {"Na": {"Vzz_1e21_V_per_m2": -0.83, "asymmetry": 0.19, "Vzz_axis": "at 35° to its shortest bond (to O)", "isotope": "23Na", "quadrupole_coupling_size_MHz": 2.09, "highest_NQR_line_MHz": 1.05}, "Cd": {"Vzz_1e21_V_per_m2": 10.3, "asymmetry": 0.86}, "Ru": {"Vzz_1e21_V_per_m2": 6.73, "asymmetry": 0.0, "isotope": "101Ru", "quadrupole_coupling_size_MHz": 74.9, "highest_NQR_line_MHz": 22.5}, "O1": {"Vzz_1e21_V_per_m2": -2.75, "asymmetry": 0.0, "isotope": "17O", "quadrupole_coupling_size_MHz": 1.7, "highest_NQR_line_MHz": 0.511}, "O2": {"Vzz_1e21_V_per_m2": 3.45, "asymmetry": 0.2, "isotope": "17O", "quadrupole_coupling_size_MHz": 2.14, "highest_NQR_line_MHz": 0.636}}}, "ground_state": {"method": "r²SCAN", "program": "dft", "energy_above_hull_meV_per_atom": 61, "magnetic_order": "ferromagnetic"}, "notes_on_the_results": {"notes": ["At Cd, Ru, O1 and O2, a coarser mesh of k-points may change the gradient by up to a quarter, or by 0.04 × 10²¹ V/m² where it is small.", "Where the asymmetry is near 1, Vzz's sign and axis say little.", "The remaining notes are on the crystal's structure and ground state.", "The Ru ions lie on a symmetry axis and, by a rough count from the net moment, may have their d level partly filled. Uniform strains that split it led to no clearly lower state, but no run started from a Jahn–Teller distortion that alternates from ion to ion. So r²SCAN could have missed a gap that needs such a distortion, or an order of the orbitals or charges.", "The ground state leaves out spin–orbit coupling, which is strong on Ru, and can change or remove the moments, and with them the order and any gap."]}, "run_times": {"this_property": ["r²SCAN single point with electric field gradients, 2 runs (15 atoms, spin-polarised): 22 s (1,024 k-points) and 31 s (448 k-points) on 16 vCPUs."]}}